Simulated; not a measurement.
{"property": "XPS core-level shifts at a defect", "host": "rock-salt MgO", "formula": "MgO", "space_group": "Fm-3m", "defect": "Sc on a site of Mg next to a vacancy of O", "symbol": "Sc_Mg–v_O(+1)", "charge": 1, "series": ["Core-level shifts of Sc in rock-salt MgO", "Core-level shifts of the host's atoms around a guest on a site of Mg next to a vacancy of O in rock-salt MgO"], "method": "Every value is calculated by DFT, and not measured, in the plane-wave PAW program VASP 6.6.1. The cell has 160 sites, on a lattice from r²SCAN in our DFT code, with one mean-value k-point, a cutoff of 410 eV and the PAW files Mg_GW, O and Sc_sv. The start is the lowest state of this charge in an earlier search of many sites, shapes and spins, in r²SCAN and HSE06. Its relaxation is in the meta-GGA r²SCAN, as a closed shell. That state's bonds, charges and core levels are used to choose at most three atoms, within 5.5 Å of the defect. On that structure, r²SCAN, the screened hybrid HSE06 and the GGA PBEsol give each one's binding energy as the difference of two total energies (ΔSCF), without and with a whole core hole. Its electron leaves the cell, the valence electrons relax, and the atoms and the other core electrons are held. The hole has no spin, and there is no spin–orbit coupling. Such an energy holds a constant of the PAW file, so only its shift is given, from a reference in the same supercell. Our own code aligns each cell with the perfect one by its far atoms' core levels, and takes out the potential of a charged defect's images, as Kumagai and Oba's point charges (Phys. Rev. B 89, 195205) in the crystal's calculated static permittivity. Bader charges are from critic2, with the smooth valence density summed in the whole density's basins, so they can differ from all-electron ones. The warm-ups start from neutral atoms' density, which in a charged cell draws a harmless warning from VASP's mixer (BRMIX).", "definitions": "A positive shift is to a higher binding energy. It's that between two peaks of one sample, with one Fermi level, in the limit of few defects. A defect that moves the Fermi level also moves all the peaks together, which isn't counted. A charged defect's own potential is counted, with no screening by free carriers or by a nearby defect of the other sign. The initial-state part is from the Kohn–Sham core level in the ground state, and the screening part is the rest, which is negative where the electrons screen the hole better than at the reference. The final state is the one that an SCF with a closed shell reached, and there are no satellites, widths or intensities. Few atoms lie beside a dilute defect, so a shift doesn't show that its peak could be seen. A small v is a vacancy.", "lab_check": "This method missed its lab check, whose mark was a mean miss of 25%. On 36 shifts of a host's atom with one or two known bonds changed, r²SCAN's mean miss was 0.63 eV, or 56% of the measured shifts' mean size (59% in HSE06 and 52% in PBEsol). Of the 34 that were measured at 0.3 eV or more, it gave 33 the right sign and 1 almost no shift, but it gave the smaller shift of Si–H in silicon the wrong sign. All are lines of O, C, Si, Ge or As, so no metal's line was checked, and none was measured at a lone defect in a bulk crystal. They are of the same bond at a surface, at an interface or in a film, where its strain, screening and charge differ. Our shift was too large in 13 of the 14 where our defect was charged (mostly O–H), and too small in 15 of the 22 where it was neutral. On 6 shifts between two forms of a guest, mostly in heavily doped or implanted samples, r²SCAN's mean miss was 2.55 eV (89%), with every sign right. Most of that miss is from two shifts in SiO₂ between forms of opposite charge, which it made about 2.5 times too large.", "known_error": "In our tests in r²SCAN, a cell about twice as large moved 35 shifts at 16 charged defects by a mean 0.02 eV (1.5% of their mean size) and at most 0.08, and 12 shifts at 6 neutral ones by a mean 0.04 eV (6%) and at most 0.15, at a deep defect in silicon. A cutoff of 600 eV with harder PAW files for the light elements moved 20 shifts by a mean 0.01 eV (0.7%). Like atoms' core levels in the perfect cells differ by up to 0.04 eV, and mostly by under 0.01, so a shift of under 0.1 eV means little. Searching 61 defects again, with three times the random moves, found a lower state at 7 of their 183 stable charges (4%).", "notes": ["In our test on one pair of gas molecules, the frozen core of this PAW file for Mg made the Mg 2p shift 13% larger than all-electron ΔSCF's in PySCF."], "lines": [{"line": "Sc 2p", "atom": "Sc1", "which": "the defect's own Sc", "neighbours_in_r²SCAN": "5 O at 2.10 Å", "Bader_charge_in_r²SCAN_e": 0.73, "against": "the line of Sc_Mg(+1) in the same crystal", "shift_eV": {"r²SCAN": -0.81, "HSE06": -0.96, "PBEsol": -0.64}, "agreement_between_methods": "The three methods agree on the sign. They span 0.32 eV, or 40% of their mean size.", "parts_in_r²SCAN_eV": {"initial_state": -0.18, "screening": -0.63}, "alignment_and_images_included_in_r²SCAN_eV": -0.04, "reference_sites_in_r²SCAN": [{"neighbours": "6 O at 2.10 Å", "Bader_charge_e": 2.01}]}, {"line": "O 1s", "atom": "O2", "which": "the O whose bonds the defect changes most, or one of several such, which is on or near a site of its own, 2.1 Å from the nearest part of the defect", "neighbours_in_r²SCAN": "1 Sc at 2.10 Å and 5 Mg at 2.13 to 2.14 Å", "Bader_charge_in_r²SCAN_e": -1.61, "against": "the line of O in the perfect crystal", "shift_eV": {"r²SCAN": 0.59, "HSE06": 0.63, "PBEsol": 0.6}, "agreement_between_methods": "The three methods agree on the sign. They span 0.04 eV, or 7% of their mean size.", "parts_in_r²SCAN_eV": {"initial_state": 0.93, "screening": -0.34}, "alignment_and_images_included_in_r²SCAN_eV": 0.35, "reference_sites_in_r²SCAN": [{"neighbours": "6 Mg at 2.10 Å", "Bader_charge_e": -1.67}]}, {"line": "Mg 2p", "atom": "Mg11", "which": "the Mg whose bonds the defect changes most, or one of several such, which is on or near a site of its own, 2.1 Å from the nearest part of the defect", "neighbours_in_r²SCAN": "5 O at 2.06 to 2.14 Å", "Bader_charge_in_r²SCAN_e": 1.63, "against": "the line of Mg in the perfect crystal", "shift_eV": {"r²SCAN": 0.05, "HSE06": 0.07, "PBEsol": 0.08}, "agreement_between_methods": "The three methods agree that it's within 0.1 eV of zero. They span 0.03 eV.", "parts_in_r²SCAN_eV": {"initial_state": 0.43, "screening": -0.38}, "alignment_and_images_included_in_r²SCAN_eV": 0.35, "reference_sites_in_r²SCAN": [{"neighbours": "6 O at 2.10 Å", "Bader_charge_e": 1.67}]}], "structure_in_r²SCAN": {"shape": "One Sc lies on a 6-fold site of Mg, with 5 O at 2.10 Å. A 6-fold site of O is empty, 2.12 Å from the Sc.", "largest_force_eV_per_Å": 0.03, "triplet_above_the_closed_shell_at_this_structure_and_k_point_eV": 2.32, "nearest_and_most_shifted_atoms": {"columns": "atom, x, y and z (Å from the defect's middle), Bader charge (e), and initial-state shift (eV; Mg 2p, O 1s and Sc 2p) from its own site in the perfect crystal, or for one of the defect's own atoms from its reference", "rows": ["Sc1 0.000 1.061 0.000 +0.73 -0.18", "O2 -2.099 1.045 0.000 -1.61 +0.93", "O3 0.001 1.045 -2.099 -1.61 +0.92", "O4 0.000 1.045 2.099 -1.61 +0.93", "O5 2.099 1.045 0.000 -1.61 +0.92", "O6 0.001 3.165 0.000 -1.60 +0.88", "Mg7 0.000 -3.202 0.000 +1.64 +0.39", "Mg8 2.148 -1.098 0.000 +1.63 +0.43", "Mg9 0.000 -1.098 2.148 +1.63 +0.43", "Mg10 -2.148 -1.098 0.000 +1.63 +0.43", "Mg11 0.001 -1.098 -2.148 +1.63 +0.43", "O12 -2.105 -1.057 2.105 -1.68 +0.40", "O13 2.105 -1.058 -2.104 -1.68 +0.40", "O14 2.105 -1.058 2.105 -1.68 +0.40", "O15 -2.105 -1.057 -2.105 -1.68 +0.40", "O16 -2.104 -3.168 0.000 -1.68 +0.38", "Mg17 -2.135 1.039 -2.136 +1.67 +0.47", "Mg18 -2.136 1.039 2.136 +1.67 +0.47", "Mg19 2.136 1.039 2.136 +1.67 +0.47"]}, "references": {"Sc_Mg(+1)": "One Sc lies on a 6-fold site of Mg, with 6 O at 2.10 Å."}, "primitive_cell_Å": ["2.1019 -2.1019 0.0000", "-2.1019 0.0000 -2.1019", "2.1019 2.1019 0.0000"], "supercell_matrix": [[1, 4, 5], [-1, -2, 3], [3, -2, -1]], "nearest_image_Å": 12.6}, "run_times": ["r²SCAN relaxation in VASP, with core levels and a triplet's single point, 2 runs (159 to 160 atoms): 448 to 546 s each on 16 vCPUs (Intel Xeon).", "r²SCAN relaxation of the perfect cell in VASP, with core levels and Bader charges (160 atoms): 262 s on 16 vCPUs (AMD EPYC).", "r²SCAN single point in VASP, and its Bader charges in critic2, 3 runs (159 to 160 atoms): 167 to 300 s each on 16 vCPUs (AMD EPYC, Intel Xeon).", "r²SCAN single points without a core hole and with each, in VASP, from a semilocal warm-up, 4 runs (159 to 160 atoms): 244 to 636 s each on 16 vCPUs (AMD EPYC, Intel Xeon).", "HSE06 single point without a core hole, in VASP, from a semilocal warm-up, 3 runs (159 to 160 atoms): 462 to 742 s each on 16 vCPUs (AMD EPYC, Intel Xeon).", "HSE06 single point with a core hole, in VASP, from a semilocal warm-up, 6 runs (159 to 160 atoms): 514 to 730 s each on 16 vCPUs (AMD EPYC, Intel Xeon).", "PBEsol single points without a core hole and with each, in VASP, from a semilocal warm-up, 4 runs (159 to 160 atoms): 115 to 594 s each on 16 vCPUs (AMD EPYC).", "PBEsol single point without a core hole, in VASP, from a semilocal warm-up (160 atoms): 59 s on 16 vCPUs (AMD EPYC)."]}